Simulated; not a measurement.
{"formula": "CuMgO2", "space_group": "Cmmm", "property": "plasma frequency and Fermi velocity", "method": {"name": "r²SCAN+U (U = 3 eV on Cu)", "program": "The DFT code and BoltzTraP2 26.3.1", "known_error": "In our tests on 28 metals, its plasma frequencies missed the measured ones by 13% in the median and were mostly too high, most of all in the magnets Fe and FeSn, at 1.7 and 2.6 times the measured."}, "notes": ["BoltzTraP2 interpolated the bands from 1440 irreducible k-points. The sums over the Fermi surface are at 300 K, without spin–orbit coupling. The plasma frequency is Drude's, unscreened. All electrons are taken to have one mean free path λ, which isn't calculated. Correlations that make electrons heavier are left out.", "These figures depend on the U, and this method can leave a real Mott insulator metallic.", "These are the figures of the magnetic order that is given, and can change much with that order.", "The remaining notes are on the crystal's structure and ground state.", "r²SCAN+U can choose the wrong magnetic order, or give one to a crystal that really has none."], "caution": "Some of these results are doubtful; see the notes after them.", "structure": {"cell": {"a": 5.464, "b": 10.672, "c": 2.864}, "sites": [["Cu", "2a", 0, 0, 0], ["Cu", "2b", 0.5, 0, 0], ["Mg", "4f", 0.25, 0.25, 0.5], ["O", "4i", 0, 0.1748, 0], ["O", "4j", 0, 0.3886, 0.5]], "relaxed_in": "r²SCAN+U (U = 3 eV on Cu)", "starting_structure": "a calculated one from the Alexandria database"}, "values": {"plasma_frequency_eV": 0.88, "rms_fermi_velocity_1e5_m_per_s": 1.11, "resistivity_times_mean_free_path_1e-16_ohm_m2": 87.4, "lowest_plasma_frequency_eV": 0.21, "highest_plasma_frequency_eV": 1.18, "resistivity_times_mean_free_path_along_best_axis_1e-16_ohm_m2": 48.5, "resistivity_times_mean_free_path_along_worst_axis_1e-16_ohm_m2": null}, "ground_state": {"method": "r²SCAN+U", "program": "dft", "energy_above_hull_meV_per_atom": 156, "magnetic_order": "antiferromagnetic"}, "notes_on_the_results": {"notes": ["The plasma frequency is 1.18 eV along b, 0.94 along c and 0.21 along a, with a root mean square of 0.88. On their own k-mesh, these sums have 0.25 states per eV and atom at the Fermi level.", "The resistivity times λ is 48.5 × 10⁻¹⁶ Ω m² along b, 76.8 along c and 1400 along a, with a harmonic mean of 87.4. A product of over 999 isn't given as a value, since it is only rough, and the k-mesh's noise can make it far too low.", "In this method it has few carriers, whose number rests on a slight overlap of the bands, so these figures are only rough.", "The remaining notes are on the crystal's structure and ground state.", "Another structure of this formula, one from the Materials Project in space group Cmme, lies 127 meV per atom below the crystal.", "The crystal comes out as a metal with its U, which suits insulators: a U favours moments, and an order of charges or orbitals that would open a gap can be missed."]}, "run_times": {"this_property": ["r²SCAN+U single point with band energies, 9 runs (16 atoms, 576 k-points, spin-polarised): from 20 s (bands at 92 k-points) to 43 s (bands at 320 k-points) on 16 vCPUs (AMD EPYC), summing to 5.4 min.", "BoltzTraP2, band interpolation and Boltzmann transport, 4 runs (16 atoms, 6 bands): from 4 s (92 irreducible k-points) to 13 s (1,440 irreducible k-points) on 4 vCPUs (AMD EPYC), summing to 25 s.", "Together these used 89 vCPU-minutes."]}}